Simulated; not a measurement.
{"material": "amorphous SiO₂/largely crystalline HfO₂ with an oxide layer of 50% Ca and 50% Ta", "family": "dipole layers between amorphous silica and largely crystalline hafnia", "design": {"dopant": "Ta", "codopant": "Ca", "share": 50}, "added_cations_1e14_per_cm2": {"Ca": 3.63, "Ta": 3.63}, "method": "Learned potentials made this structure. NEP89 quenched the two films, and PET-MAD relaxed them, and then, with every mass set to 25 u, melted the middle of the stack at 5000 K, held it at 3200 K for 4.5 ps, cooled it to 1400 K in 9 ps and then to 100 K, and relaxed it. r²SCAN at 500 eV (PAW, Γ point, dipole correction) then relaxed it for up to 12 steps, towards 0.12 eV/Å. Atoms tagged 0 stayed where the potentials put them, and those tagged 2 moved as one body. The undoped stacks' and crystalline oxides' values were calculated beforehand in the DFT code, with the same PAW files. A threshold shift is the vacuum step of a blank, which is the same stack with a layer of HfO₂, less this stack's.", "check_against_measurements": "This method missed its check: for six elements, differences between mean shifts were 0.32 V off, where 0.25 was allowed and predicting no change gives 0.44. That supports a large change's direction, and not its size. The other quantities are unchecked. No measured shift was compared for Ca.", "limits": "There is no silicon channel, gate metal or fixed charge, and the layer was put at the interface by hand. The potentials have no explicit long-range electrostatics. PET-MAD's energies favour large dipoles more than r²SCAN's do, so it probably exaggerates differences between layers. The slab's free faces can set its gap. The melt's height is fixed by an assumed volume for each oxide, which the added thickness mostly repeats.", "note": "This is one small glass. Its step scatters from glass to glass by 0.6 to 1.2 V, depending on the layer, so only the mean of many is a prediction. A state's shares are as the DFT code divides it among the atoms, and another division would give other shares.", "zero_of_the_shifts": "The blank only adds HfO₂ to HfO₂, which should shift nothing, yet its vacuum step lies 0.26 ± 0.05 V from that of the stack with no layer, for an unknown cause. So the zero of these shifts is unsure by about that much, and those from the blank were mostly more negative than the measured ones.", "threshold_shift_of_all_cells_V": {"mean": -0.554, "standard_error": 0.076, "cells": 128, "mean_from_the_stack_with_no_layer": -0.289}, "r2SCAN": {"vacuum_step_hafnia_less_silica_eV": -0.455, "slab_gap_eV": 4.128, "highest_filled_state_shares": {"O": 0.96, "Si": 0.0, "Hf": 0.01, "Ta": 0.01, "Ca": 0.01}, "lowest_empty_state_shares": {"O": 0.42, "Si": 0.03, "Hf": 0.11, "Ta": 0.39, "Ca": 0.06}, "threshold_shift_V": -1.222, "largest_force_left_eV_per_angstrom": 0.101, "dopants": {"Ca": {"effective_coordination_number": 4.95, "oxygen_bond_angstrom": 2.35, "share_of_its_oxygens_on_Si": 0.38, "share_of_its_oxygens_on_Hf": 0.44}, "Ta": {"effective_coordination_number": 4.92, "oxygen_bond_angstrom": 1.943, "share_of_its_oxygens_on_Si": 0.19, "share_of_its_oxygens_on_Hf": 0.62}}, "Si_O_Si_bridges": 45, "oxygens_on_one_Si": 6, "O_O_bonds": 0}, "structure_from_the_learned_potentials": {"cell_angstrom": [10.5, 10.5, 29.0], "elements": "O O O O Si O O Si Si Si O O Si O O O O Si Si O O O O O Si Si O Si O O O O O Si Si Si O Si Si Si Si O O O O O O Si O O O O O O O O O O Si Si Si O O Si O O Si O O O Si O O O Hf O O Hf O O O Hf O O Hf O Hf Hf O O O O Hf Hf Hf O O O Hf Hf O O O O O O O Hf Hf Hf Hf O O Hf Hf O O O O Hf O O Hf Hf O Hf O Hf O O O Hf O O O O O O Hf O O O O O O O O Ta O O O Ta O O Ca O Ca O Ta O Ta O O O Ca Ca", "tags": "0100101111100111011011101001101010000000011100100110101000010000011011102121121212222122211211122112222222111111122211111211211212121212222212111111111111111111111111", "positions_angstrom": [[6.782, 2.084, 7.393], [10.366, 7.857, 10.105], [2.41, 1.189, 8.19], [6.141, 0.869, 5.153], [1.003, 7.03, 10.996], [6.708, 7.78, 6.421], [5.189, 7.724, 11.683], [0.051, 1.964, 10.892], [10.165, 4.887, 9.654], [6.542, 8.603, 11.911], [2.608, 3.272, 12.157], [4.824, 8.987, 5.274], [7.979, 6.825, 6.839], [5.045, 2.317, 11.86], [4.702, 6.189, 9.694], [0.915, 5.506, 10.49], [10.348, 5.186, 8.075], [2.486, 0.438, 9.627], [8.798, 7.382, 9.787], [9.706, 1.882, 7.795], [1.464, 1.283, 10.53], [6.922, 8.312, 13.481], [8.835, 5.759, 10.122], [5.014, 4.557, 7.59], [5.283, 0.901, 11.022], [10.426, 5.354, 6.459], [1.465, 5.712, 6.007], [1.429, 3.184, 13.27], [2.122, 9.397, 9.243], [2.702, 5.34, 8.285], [10.148, 3.358, 10.136], [10.083, 3.88, 5.903], [0.194, 2.325, 12.504], [9.359, 0.531, 8.63], [7.016, 2.098, 5.78], [4.957, 0.007, 5.881], [5.346, 5.989, 5.331], [6.513, 0.741, 8.25], [1.21, 9.049, 7.913], [5.143, 7.518, 5.941], [9.977, 2.309, 6.249], [7.705, 8.131, 10.801], [0.042, 9.938, 13.227], [0.895, 4.624, 13.707], [9.336, 6.486, 5.964], [7.905, 10.429, 8.268], [3.856, 0.375, 10.474], [2.366, 6.455, 7.158], [0.948, 1.643, 5.914], [6.076, 10.184, 11.784], [6.155, 1.253, 9.721], [7.331, 5.355, 7.029], [0.396, 7.234, 12.477], [8.602, 1.874, 5.44], [4.002, 3.662, 9.923], [1.222, 7.476, 7.703], [6.362, 3.542, 5.38], [3.753, 7.246, 6.804], [2.174, 0.802, 6.594], [4.18, 6.606, 11.164], [5.979, 4.816, 6.31], [10.334, 9.829, 8.188], [5.356, 10.391, 7.479], [4.13, 4.898, 8.906], [1.809, 9.721, 6.566], [2.646, 7.207, 11.194], [4.037, 3.589, 11.548], [3.577, 0.885, 5.773], [9.464, 0.922, 10.225], [4.283, 5.184, 12.058], [0.211, 8.433, 13.59], [8.545, 7.534, 8.159], [7.642, 5.52, 22.02], [0.808, 4.915, 18.341], [2.39, 6.639, 22.317], [4.204, 6.665, 18.165], [9.755, 5.873, 16.296], [9.392, 1.387, 22.318], [9.098, 1.43, 20.164], [7.64, 8.046, 21.828], [7.83, 9.68, 18.188], [4.14, 4.055, 23.417], [4.132, 2.798, 21.834], [5.891, 8.011, 23.78], [2.39, 1.39, 22.318], [1.974, 6.835, 16.63], [5.893, 6.637, 22.312], [4.14, 9.304, 23.415], [2.393, 5.205, 23.847], [2.394, 2.942, 17.629], [0.99, 9.868, 19.018], [0.638, 8.045, 21.831], [7.662, 8.24, 19.717], [2.332, 0.74, 18.311], [4.334, 2.993, 19.606], [5.894, 5.203, 23.841], [0.639, 2.796, 21.836], [5.863, 9.315, 19.736], [5.936, 0.147, 18.242], [5.892, 1.388, 22.317], [9.392, 2.76, 23.789], [2.388, 8.012, 23.786], [5.891, 10.452, 23.844], [2.392, 10.454, 23.845], [4.14, 0.273, 22.025], [7.64, 2.795, 21.833], [6.056, 4.184, 19.845], [9.346, 5.561, 18.294], [7.638, 2.872, 19.646], [0.9, 3.276, 19.584], [4.176, 8.034, 19.683], [4.642, 4.13, 17.795], [5.646, 9.458, 16.425], [0.641, 9.301, 23.416], [7.642, 9.3, 23.414], [9.392, 10.45, 23.845], [2.685, 0.713, 16.274], [2.484, 1.729, 20.112], [3.165, 4.442, 15.737], [9.564, 0.18, 18.671], [9.426, 6.72, 20.225], [7.642, 0.271, 22.027], [2.759, 5.167, 17.707], [5.999, 5.625, 18.315], [9.39, 8.009, 23.783], [0.524, 8.089, 19.818], [2.762, 4.318, 19.747], [7.643, 4.054, 23.414], [4.367, 1.524, 18.071], [9.39, 5.203, 23.843], [7.684, 6.782, 18.345], [0.642, 4.052, 23.42], [3.57, 9.523, 18.45], [5.89, 2.763, 23.785], [2.063, 2.346, 14.528], [0.642, 0.269, 22.026], [0.643, 5.518, 22.027], [2.39, 2.762, 23.79], [9.393, 6.637, 22.314], [4.132, 8.048, 21.831], [5.907, 1.573, 20.162], [4.14, 5.522, 22.026], [7.653, 4.219, 17.683], [2.348, 7.225, 20.144], [6.299, 6.545, 16.204], [5.876, 6.835, 20.129], [10.275, 7.483, 18.083], [6.006, 8.03, 15.221], [4.313, 7.721, 14.658], [8.659, 1.804, 15.67], [1.501, 8.13, 14.595], [7.293, 2.927, 16.102], [0.118, 9.504, 16.516], [7.575, 4.169, 14.822], [0.163, 0.798, 15.0], [9.359, 9.302, 20.149], [2.646, 6.081, 14.282], [9.566, 7.725, 14.558], [0.217, 7.617, 16.213], [5.397, 2.373, 15.699], [3.498, 2.562, 16.099], [0.404, 1.728, 18.286], [9.406, 3.968, 19.659], [7.286, 1.7, 17.984], [3.146, 8.955, 16.18], [9.295, 5.397, 14.157]]}, "structure_after_r2SCAN": {"cell_angstrom": [10.5, 10.5, 29.0], "elements": "O O O O Si O O Si Si Si O O Si O O O O Si Si O O O O O Si Si O Si O O O O O Si Si Si O Si Si Si Si O O O O O O Si O O O O O O O O O O Si Si Si O O Si O O Si O O O Si O O O Hf O O Hf O O O Hf O O Hf O Hf Hf O O O O Hf Hf Hf O O O Hf Hf O O O O O O O Hf Hf Hf Hf O O Hf Hf O O O O Hf O O Hf Hf O Hf O Hf O O O Hf O O O O O O Hf O O O O O O O O Ta O O O Ta O O Ca O Ca O Ta O Ta O O O Ca Ca", "tags": "0100101111100111011011101001101010000000011100100110101000010000011011102121121212222122211211122112222222111111122211111211211212121212222212111111111111111111111111", "positions_angstrom": [[6.782, 2.084, 7.393], [10.355, 7.839, 10.119], [2.41, 1.189, 8.19], [6.141, 0.869, 5.153], [1.095, 7.038, 10.882], [6.708, 7.78, 6.421], [5.171, 7.787, 11.542], [-0.012, 1.951, 10.845], [10.137, 4.886, 9.65], [6.517, 8.638, 11.86], [2.533, 3.33, 12.205], [4.824, 8.987, 5.274], [7.979, 6.825, 6.839], [4.981, 2.349, 11.837], [4.85, 6.129, 9.642], [0.881, 5.492, 10.494], [10.348, 5.186, 8.075], [2.466, 0.445, 9.63], [8.789, 7.384, 9.788], [9.706, 1.882, 7.795], [1.416, 1.288, 10.499], [6.808, 8.264, 13.416], [8.809, 5.76, 10.113], [5.014, 4.557, 7.59], [5.252, 0.936, 11.016], [10.426, 5.354, 6.459], [1.465, 5.712, 6.007], [1.254, 3.168, 13.217], [2.11, 9.404, 9.241], [2.702, 5.34, 8.285], [10.099, 3.349, 10.092], [10.083, 3.88, 5.903], [0.069, 2.281, 12.438], [9.359, 0.531, 8.63], [7.016, 2.098, 5.78], [4.957, 0.007, 5.881], [5.346, 5.989, 5.331], [6.513, 0.741, 8.25], [1.21, 9.049, 7.913], [5.143, 7.518, 5.941], [9.977, 2.309, 6.249], [7.705, 8.156, 10.777], [-0.298, 9.886, 12.996], [0.616, 4.584, 13.577], [9.336, 6.486, 5.964], [7.905, 10.429, 8.268], [3.825, 0.391, 10.483], [2.366, 6.455, 7.158], [0.948, 1.643, 5.914], [6.069, 10.222, 11.755], [6.116, 1.274, 9.701], [7.331, 5.355, 7.029], [0.835, 7.35, 12.433], [8.602, 1.874, 5.44], [3.898, 3.671, 9.918], [1.222, 7.476, 7.703], [6.362, 3.542, 5.38], [3.753, 7.246, 6.804], [2.174, 0.802, 6.594], [4.23, 6.608, 11.058], [5.979, 4.816, 6.31], [10.334, 9.829, 8.188], [5.356, 10.391, 7.479], [4.13, 4.898, 8.906], [1.809, 9.721, 6.566], [2.728, 7.181, 10.815], [3.956, 3.617, 11.548], [3.577, 0.885, 5.773], [9.407, 0.906, 10.212], [4.25, 5.218, 11.995], [0.094, 8.442, 13.419], [8.545, 7.534, 8.159], [7.305, 5.185, 21.738], [0.44, 4.811, 18.173], [2.054, 6.304, 22.035], [3.884, 6.487, 17.854], [9.388, 5.763, 16.029], [9.056, 1.053, 22.036], [8.702, 1.09, 19.848], [7.303, 7.712, 21.546], [7.42, 9.491, 18.034], [3.804, 3.721, 23.135], [3.795, 2.464, 21.552], [5.554, 7.677, 23.498], [2.053, 1.056, 22.036], [1.537, 6.758, 16.472], [5.556, 6.303, 22.03], [3.803, 8.97, 23.133], [2.056, 4.87, 23.565], [1.919, 2.795, 17.476], [0.769, 9.44, 18.629], [0.301, 7.711, 21.549], [7.353, 7.988, 19.477], [1.992, 0.488, 18.104], [3.978, 2.773, 19.387], [5.557, 4.869, 23.558], [0.302, 2.462, 21.554], [5.557, 9.008, 19.597], [5.531, -0.078, 18.132], [5.555, 1.053, 22.035], [9.055, 2.426, 23.506], [2.051, 7.678, 23.504], [5.554, 10.117, 23.561], [2.055, 10.119, 23.562], [3.803, -0.062, 21.743], [7.303, 2.461, 21.551], [5.73, 3.876, 19.542], [8.956, 5.322, 18.008], [7.322, 2.533, 19.351], [0.574, 3.037, 19.284], [3.884, 7.773, 19.449], [4.217, 3.895, 17.538], [5.315, 9.245, 16.24], [0.304, 8.966, 23.133], [7.305, 8.966, 23.132], [9.055, 10.116, 23.563], [2.312, 0.534, 16.098], [2.143, 1.477, 19.871], [2.751, 4.367, 15.607], [9.287, -0.217, 18.342], [9.096, 6.39, 19.948], [7.305, -0.064, 21.744], [2.367, 5.044, 17.531], [5.638, 5.364, 18.041], [9.053, 7.674, 23.501], [0.212, 7.716, 19.53], [2.415, 4.096, 19.545], [7.306, 3.719, 23.131], [3.971, 1.382, 17.801], [9.053, 4.868, 23.56], [7.296, 6.525, 18.116], [0.305, 3.718, 23.138], [3.411, 9.393, 18.284], [5.553, 2.429, 23.503], [1.782, 2.265, 14.453], [0.305, -0.065, 21.743], [0.306, 5.183, 21.744], [2.053, 2.428, 23.508], [9.056, 6.302, 22.031], [3.796, 7.713, 21.549], [5.535, 1.243, 19.881], [3.803, 5.187, 21.744], [7.288, 4.028, 17.338], [2.049, 6.905, 19.832], [5.966, 6.345, 15.959], [5.497, 6.507, 19.863], [9.748, 7.324, 17.83], [5.718, 7.867, 15.027], [4.027, 7.605, 14.404], [8.338, 1.704, 15.393], [1.176, 8.394, 14.667], [6.909, 2.742, 15.813], [-0.675, 9.406, 16.351], [7.147, 4.0, 14.53], [-0.134, 0.683, 14.859], [9.104, 8.986, 19.879], [2.281, 6.067, 14.193], [9.461, 7.484, 14.163], [-0.208, 7.536, 16.009], [4.985, 2.248, 15.414], [3.161, 2.455, 16.01], [0.068, 1.385, 18.073], [9.055, 3.646, 19.28], [6.795, 1.522, 17.653], [2.938, 8.8, 16.046], [8.93, 5.18, 13.962]]}, "run_times": ["melt and quench of 2 cells with the learned potential PET-MAD, 64 runs (166 atoms): 2,098 to 5,606 s each on 4 vCPUs (AMD EPYC, Intel Xeon).", "r²SCAN relaxation, 128 runs (166 atoms): 123 to 838 s each on 16 vCPUs (AMD EPYC, Intel Xeon).", "HSE06 single point, 4 runs (166 atoms): 647 to 908 s each on 16 vCPUs (AMD EPYC, Intel Xeon)."]}